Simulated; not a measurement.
{"formula": "Y3IrPtIn3", "space_group": "P-6", "property": "Bader charges", "method": {"name": "r²SCAN, with Bader's analysis of the density", "program": "our DFT code", "known_error": "In our tests on over 100 crystals, our DFT code's and VASP's mean charges of an element differed by 0.01 e in the median, and by about 0.3 e at most, in perchlorates, where our DFT code's match a calculation with all the electrons."}, "notes": ["A Bader charge is not an oxidation state: in a salt it's usually smaller, and in an alloy it also counts how the atoms share the space.", "Our own script averages the atoms' charges, and gives any maximum of the density on a bond between two like atoms of a non-metal or metalloid to those atoms.", "Electrons between the atoms, as in an electride, count as an atom's unless the density has a maximum there.", "The values leave out spin–orbit coupling."], "values": {"mean_charges_e": {"Y": 1.67, "Ir": -1.97, "Pt": -1.73, "In": -0.44}, "mean_basin_volumes_Å3": {"Y": 15.4, "Ir": 27.9, "Pt": 28.1, "In": 27.6}}, "structure": {"cell": {"a": 7.638, "c": 3.66}, "sites": [["Y", "3j", 0.0841, 0.3257, 0], ["Ir", "1b", 0, 0, 0.5], ["Pt", "1d", "1/3", "2/3", 0.5], ["In", "3k", 0.433, 0.3322, 0.5]], "relaxed_in": "r²SCAN", "starting_structure": "a calculated one from the Open Quantum Materials Database"}, "ground_state": {"method": "r²SCAN", "program": "our DFT code", "energy_above_hull_meV_per_atom": 26, "magnetic_order": "none"}, "run_times": {"this_property": ["Our DFT code, r²SCAN single point with Bader charges (8 atoms, 686 k-points): 37 s on 4 vCPUs (AMD EPYC)."]}}